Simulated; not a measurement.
{"formula": "C10H6O6", "space_group": "C2/c", "property": "Bader charges", "method": {"name": "r²SCAN+rVV10, with Bader's analysis of the density", "program": "our DFT code", "known_error": "In our tests on over 100 crystals, our DFT code's and VASP's mean charges of an element differed by 0.01 e in the median, and by about 0.3 e at most, in perchlorates, where our DFT code's match a calculation with all the electrons."}, "notes": ["Sites are numbered by element in the order of the structure's list, and are given only where an element's atoms differ by 0.05 e or more.", "A Bader charge is not an oxidation state: in a salt it's usually smaller, and in an alloy it also counts how the atoms share the space.", "Our own script averages the atoms' charges, and gives any maximum of the density on a bond between two like atoms of a non-metal or metalloid to those atoms.", "The remaining notes are on the crystal's structure and ground state.", "In a crystal of molecules, the gap in r²SCAN+rVV10 was typically 35 to 45% narrower than by G₀W₀ in our tests."], "structure": {"cell": {"a": 12.853, "b": 6.595, "c": 10.053, "beta": 96.89}, "sites": [["C", "8f", 0.0457, 0.0762, 0.2158], ["C", "8f", 0.0529, 0.2615, 0.5893], ["C", "8f", 0.0921, 0.066, 0.6411], ["C", "8f", 0.1861, 0.0237, 0.1064], ["C", "8f", 0.1899, 0.2129, 0.1588], ["H", "8f", 0.0643, 0.4394, 0.9392], ["H", "8f", 0.2417, 0.0471, 0.5488], ["H", "8f", 0.2439, 0.3374, 0.1578], ["O", "8f", 0.0428, 0.3095, 0.8898], ["O", "8f", 0.1048, 0.2479, 0.2248], ["O", "8f", 0.1074, 0.3693, 0.5246]], "relaxed_in": "r²SCAN+rVV10", "starting_structure": "a measured one from the Crystallography Open Database"}, "values": {"mean_charges_e": {"C": 0.53, "H": 0.32, "O": -1.2}, "charges_of_unlike_sites_e": {"C1": 0.52, "C2": 1.68, "C3": 0.04, "C4": 0.01, "C5": 0.41, "H1": 0.66, "H2": 0.15, "H3": 0.14, "O1": -1.23, "O2": -1.12, "O3": -1.25}, "mean_basin_volumes_Å3": {"C": 9.1, "H": 4.3, "O": 15.7}}, "ground_state": {"method": "r²SCAN+rVV10", "program": "our DFT code", "energy_above_hull_meV_per_atom": 250, "magnetic_order": "none"}, "notes_on_the_results": {"notes": ["The remaining notes are on the crystal's structure and ground state.", "Its volume ends 8% smaller than in the measured structure from which it began. The calculation leaves out thermal and zero-point expansion."]}, "run_times": {"this_property": ["Our DFT code, r²SCAN+rVV10 single point with Bader charges (44 atoms, 96 k-points): 20 s on 16 vCPUs (AMD EPYC)."]}}